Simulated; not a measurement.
{"formula": "CuAu6In", "space_group": "Amm2", "property": "Bader charges", "method": {"name": "r²SCAN, with Bader's analysis of the density", "program": "our DFT code", "known_error": "In our tests on over 100 crystals, our DFT code's and VASP's mean charges of an element differed by 0.01 e in the median, and by about 0.3 e at most, in perchlorates, where our DFT code's match a calculation with all the electrons."}, "notes": ["Sites are numbered by element in the order of the structure's list, and are given only where an element's atoms differ by 0.05 e or more.", "A Bader charge is not an oxidation state: in a salt it's usually smaller, and in an alloy it also counts how the atoms share the space.", "Our own script averages the atoms' charges, and gives any maximum of the density on a bond between two like atoms of a non-metal or metalloid to those atoms.", "Electrons between the atoms, as in an electride, count as an atom's unless the density has a maximum there.", "The values leave out spin–orbit coupling."], "structure": {"cell": {"a": 3.977, "b": 8.349, "c": 8.344}, "sites": [["Cu", "2a", 0, 0, 0], ["Au", "2a", 0, 0, 0.4831], ["Au", "2b", 0.5, 0, 0.2328], ["Au", "4d", 0, 0.2495, 0.7307], ["Au", "4e", 0.5, 0.2291, 0.978], ["In", "2b", 0.5, 0, 0.7295]], "relaxed_in": "r²SCAN", "starting_structure": "a calculated one from the Alexandria database"}, "values": {"mean_charges_e": {"Cu": 0.36, "Au": -0.21, "In": 0.9}, "charges_of_unlike_sites_e": {"Au1": -0.2, "Au2": -0.11, "Au3": -0.24, "Au4": -0.24}, "mean_basin_volumes_Å3": {"Cu": 12.0, "Au": 18.6, "In": 15.2}}, "ground_state": {"method": "r²SCAN", "program": "our DFT code", "energy_above_hull_meV_per_atom": 25, "magnetic_order": "none"}, "run_times": {"this_property": ["Our DFT code, r²SCAN single point with Bader charges (8 atoms, 576 k-points): 57 s on 4 vCPUs (AMD EPYC)."]}}